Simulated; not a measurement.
{"formula": "NbFeRh2", "space_group": "P4/mmm", "property": "optical response and colour of a metal", "method": {"name": "r²SCAN", "program": "dft", "known_error": "In our tests on 21 metals, its reflectance near 633 nm missed the measured one by 4 percentage points in the median, but by 19 to 28 in copper, TiN and AuAl₂, and in an earlier test by 38 in VN."}, "notes": ["The spectrum is that of independent particles, without local fields or spin–orbit coupling. The free electrons' damping isn't calculated, but taken as 0.1 eV. The transitions between bands are smeared by 0.1 eV, and their lifetimes, which would smooth peaks and dips, are left out.", "A reflectance is a flat surface's at normal incidence, and the colour is that of its mirror reflection in daylight. They and ε are means over polarisations. The film is free-standing and has that mean ε, and the sunlight is AM1.5G. The sphere is far smaller than the wavelength, and a value for a range is a mean over photon energy.", "These are the figures of the magnetic order that is given, and can change much with that order. The plasma energy and colour can be far off if the moments are false.", "The lowest plasmon is taken as the first energy at which ε₁ rises through zero with an ε₂ under 2, or under 5 if that zero is sharp. The strongest peak of energy loss can lie far higher. Over 8 eV ε₁ often grazes zero, so the plasmon can be many eV wide, and another zero could have counted. Its energy hasn't been tested against measurement.", "The remaining notes are on the crystal's structure and ground state.", "r²SCAN puts the magnetic metals Cr, Fe and Co too low in energy beside many of their compounds, so one that has been made can seem unstable, most of all where that element is among its competing phases.", "r²SCAN can give a metal moments that are too large, or that the real one lacks, and can choose the wrong order."], "structure": {"cell": {"a": 3.931, "c": 3.689}, "sites": [["Nb", "1a", 0, 0, 0], ["Fe", "1c", 0.5, 0.5, 0], ["Rh", "2e", 0, 0.5, 0.5]], "relaxed_in": "r²SCAN", "starting_structure": "a calculated one from the Alexandria database"}, "values": {"unscreened_plasma_energy_of_free_electrons_eV": 5.02, "least_unscreened_plasma_energy_over_polarisations_eV": 4.89, "polarisation_of_plasmon_and_onset": "none, as they are those of the mean ε", "lowest_plasmon_eV": 9.57, "interband_onset_eV": null, "reflectance_percent": {"450 nm": 63, "550 nm": 66, "633 nm": 64, "650 nm": 63}, "permittivity_at_633_nm": {"ε1": 16, "ε2": 49}, "interband_ε2": {"0.5 eV": 31, "0.75 eV": 22, "1 eV": 16, "1.25 eV": 20, "1.5 eV": 33, "2 eV": 49, "3 eV": 30, "5 eV": 9.3}, "colour_CIELAB": {"L*": 84, "a*": -1, "b*": 1, "C*": 2}, "sunlight_absorbed_by_an_opaque_piece_percent": 39, "daylight_through_a_10_nm_film_percent": 8, "width_of_hyperbolic_range_eV": 0.0, "absorption_of_a_small_sphere_in_water_um2_per_um3": {"400 to 700 nm": 6.8, "700 to 1350 nm": 2.7}, "mean_interband_ε2_from_800_to_2500_nm": 22}, "ground_state": {"method": "r²SCAN", "program": "dft", "energy_above_hull_meV_per_atom": 9, "magnetic_order": "ferromagnetic"}, "notes_on_the_results": {"notes": ["The free electrons' plasma energy is 5.02 eV (4.9 across c and 5.3 along c). The mean ε₁ first rises through zero at 0.89 eV, but with an ε₂ of 21 that is too damped to count as a plasmon. The lowest zero that is sharp, or has little loss, is the plasmon at 9.57 eV.", "Up to 8 eV, the mean ε₂ of the transitions between bands has a local peak of 49 at 2.0 eV. It is already over 1 at 0.3 eV, the lowest energy that is looked at, so no onset is given. A clear window, in which it stays under 1 just above the plasmon, is looked for only where the plasmon lies under 5 eV.", "At 633 nm, depending on the polarisation, it reflects 65% across c and 62% along c, a contrast of 3 points.", "Between 0.5 and 5 eV, a small sphere of it in water absorbs with its most prominent peak at 0.84 eV, where its cross-section for each volume is 4.9 μm² per μm³ and ε is −2.0 + 10i for the polarisation that absorbs most. By 5 eV that cross-section has risen further, to 47. The sphere's plasmon needs ε₁ near −3.5 and a small ε₂.", "From 2.25 eV to 2.38 eV, ε₁ is negative for one polarisation and positive for another, and that is the widest of several such stretches. But to count as hyperbolic it has to be larger in size than ε₂ in both, and no such range is 0.05 eV wide. Within that stretch it comes nearest at 2.31 eV, where ε is −3.1 + 43i across c and 3.7 + 47i along c."]}, "run_times": {"this_property": ["r²SCAN single point with independent-particle optics (4 atoms, 3,744 k-points, 1,872-point k-mesh for the optics, 73 bands, k·p interpolation between the k-points, spin-polarised): 1.9 min on 4 vCPUs (AMD EPYC)."]}}